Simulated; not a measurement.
{"formula": "GaAlSb2", "space_group": "R3m", "property": "point defect", "of": {"defect": "Sb vacancy", "site": ["Sb", "3a", 0, 0, 0.6253]}, "method": {"name": "r²SCAN+rVV10 supercell at one k-point, searched from several starting structures in PBEsol, corrected for its size, and set against HSE06's band edges", "program": "VASP 6.6.1, with our DFT code for the band edges and the permittivity, and pydefect 0.10.1 for the correction", "known_error": "Seven anion vacancies' levels were 0.6 eV from measured ones on average; formation energies were 0.5 eV off for Schottky and Frenkel pairs, nearly all in halides, and a like calculation of neutral oxygen vacancies was 0.8 eV off."}, "notes": ["Charges from +3 to −3 were calculated, in a supercell of 48 atoms whose images lie 11.5 Å apart. There, at one mean-value k-point, away from Γ, VASP relaxed 22 defect structures with PBEsol, and then, with r²SCAN+rVV10, the best at each charge that the defect held. A relaxation stops, often at its first step in the second functional, once it is predicted to gain under 4 meV more in the first or 8 meV in the second, and that gain is counted. One that runs out of steps may have up to 50 meV left. The size correction (after Kumagai and Oba) uses a static permittivity of 13.6 to 13.8 by axis. Of two sites it is on the one that is lowest at a charge of +3, by 0.29 eV in PBEsol. Its other charges were started only there, and on another site its levels may differ.", "The remaining notes are on the crystal's structure and ground state.", "Without spin–orbit coupling, a narrow gap in r²SCAN+rVV10 of a compound of Sb, Te, Hg or Tl can be too wide as well as too narrow.", "With spin–orbit coupling a gap in r²SCAN+rVV10 is usually too narrow, so it needn't be nearer the real one than the gap without."], "caution": "Some of these results are doubtful; see the notes after them.", "values": {"host_band_gap_eV": 1.05, "stable_charges": [1, -1, -2, -3], "transition_levels": [{"charges": "+1/-1", "above_valence_band_eV": null, "below_conduction_band_eV": null}, {"charges": "-1/-2", "above_valence_band_eV": 0.54, "below_conduction_band_eV": 0.51}, {"charges": "-2/-3", "above_valence_band_eV": 0.63, "below_conduction_band_eV": 0.42}], "formation_energy_with_fermi_level_at_valence_band_top_eV": {"+3": 3.08, "+2": 3.19, "+1": null, "-1": 3.48, "-2": 4.02, "-3": 4.65}, "formation_energy_with_fermi_level_in_mid_gap_eV": 2.95, "growth_for_these_energies": {"favours_the_defect": "most", "chemical_potentials_from_elements_at_0_K_eV": {"Sb": -0.41}, "in_equilibrium_with": ["elemental Ga", "solid AlSb from the Materials Project"]}, "opposite_growth": {"chemical_potentials_from_elements_at_0_K_eV": {"Sb": 0.0}, "in_equilibrium_with": ["elemental Sb"], "adds_to_formation_energy_eV": 0.41}, "unpaired_electrons": {"+1": 0, "-1": 0, "-2": 1, "-3": 0}}, "structure": {"cell": {"a": 4.338, "c": 21.234}, "sites": [["Ga", "3a", 0, 0, 0], ["Al", "3a", 0, 0, 0.4997], ["Sb", "3a", 0, 0, 0.1246], ["Sb", "3a", 0, 0, 0.6253]], "relaxed_in": "r²SCAN+rVV10", "starting_structure": "a calculated one from the Materials Project"}, "ground_state": {"method": "r²SCAN+rVV10", "program": "our DFT code", "energy_above_hull_meV_per_atom": 3, "magnetic_order": "none"}, "notes_on_the_results": {"notes": ["Aligned by the mean electrostatic potential, HSE06's valence-band top lies 0.17 eV below r²SCAN+rVV10's, and its conduction-band bottom 0.19 eV above r²SCAN+rVV10's, whose gap is 0.68 eV with the supercell's settings. These values leave out spin–orbit coupling, which narrows the ground state's gap by 0.21 eV. Unless it is said below, a deep level stays put while those edges move, so its depth changes by that edge's shift.", "At a charge of −1 and −2 the hole has a wide orbital made of the band's own states, so that hole's energy is counted from the valence-band top, and moves with it from r²SCAN to HSE06.", "At a charge of +1, its 3 nearest Ga (at first 2.65 Å away) move by up to 0.5 Å outwards and 0.5 Å inwards, and its nearest Al (at first 2.67 Å away) moves about 0.55 Å inwards. At a charge of −1, one Al atom nearby moves 1.1 Å towards the site, and then has 3 Ga at 2.81 to 3.21 Å and 3 Sb at 2.83 to 2.94 Å. At a charge of −2, with one unpaired electron and 44% of the atoms' spin on one Ga and five Sb, one Al atom nearby moves 1.5 Å towards the site, and then has 3 Ga at 2.68 to 2.77 Å and 3 Sb at 3.06 to 3.10 Å. At a charge of −3, one Al atom nearby moves 1.7 Å towards the site, and then has 3 Ga at 2.62 Å.", "At a charge of +3 it or the atoms near it can rearrange, but the best such structure that was found misses being stable by 0.35 eV where it comes nearest: its 3 nearest Ga (at first 2.65 Å away) move about 0.55 Å outwards, and its nearest Al (at first 2.67 Å away) moves about 0.55 Å outwards.", "These energies put the crystal 3 meV per atom above its competing phases of other formulas, which is within the functional's error, so it is taken as level with them, which narrows the chemical potentials' range or fixes them.", "The following capture's numbers are only for information, and aren't settled, since a carrier has a wide orbital, which so small a cell confines. At a charge of −2 the defect can capture a hole from the valence-band top, which frees 0.54 eV. The atoms then move, by 5.1 amu^½ Å in mass-weighted distance, and give 0.13 eV to phonons, so the emission peaks at 0.42 eV. Of that relaxation, 0.03 eV is the correction for the cell's size, mostly for the ions' polarisation beyond it. The motion and its forces are only those within the cell. By the forces that set off that motion, the phonons' mean energy is 16 meV, and so the Huang–Rhys factor is 8.1. That makes the band 0.11 eV wide at half its height in the cold, and 0.19 eV at 300 K. The two states' parabolas cross 0.34 eV up, which is the classical barrier to capture without light. Any error in HSE06's gap passes into these energies.", "These numbers aren't settled, and are only for information. With the Fermi level at the valence-band top, the formation energy came out at 2.73 eV at a charge of +1. Counted from the valence-band top, the runs put the level (+1/−1) at 0.37 eV.", "The energy at a charge of +1 and the levels beside it aren't settled, since they turn on whether one of its orbitals shifts with a band edge from r²SCAN to HSE06. At a charge of +2, where it isn't stable, the last carriers may be the band's own, which only so small a cell holds near the defect. The size correction reaches 1.7 eV, so the energy at a charge of −3 is less sure. The charge −2 is stable by only 0.04 eV, which is within this method's error, so it may not be stable at all. Only the nearest neighbours are listed, so longer bonds may be left out."]}, "run_times": {"this_property": ["Our DFT code, r²SCAN single point, 2 runs (4 atoms): 5 s (108 k-points) and 8 s (392 k-points) on 4 vCPUs (AMD EPYC).", "Our DFT code, r²SCAN single point with band energies, 4 runs (4 atoms, 196 k-points): from 6 s (bands at 4 k-points) to 12 s (bands at 98 k-points) on 4 vCPUs, summing to 32 s.", "Our DFT code, HSE06 single point with band energies (4 atoms, 108 k-points, bands at 1 k-point): 20 s on 16 vCPUs (AMD EPYC).", "Our DFT code, r²SCAN DFPT Γ-point phonons, permittivity and Born charges with their ground state (4 atoms, 392 k-points, further k-points of its own for the field's response): 2.6 min on 4 vCPUs (Intel Xeon 6975P-C).", "pydefect, finite-size charge corrections, 27 runs: 2 to 3 s each on 4 vCPUs, summing to 57 s.", "Its runs, timed or not, include those on the perfect crystal, and any on an element, but not those behind its hull of competing phases."]}}